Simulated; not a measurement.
{"formula": "C14H18N12O8Zn", "space_group": "P-1", "property": "spin–orbit splittings at the band edges", "method": {"name": "r²SCAN with spin–orbit coupling", "program": "dft", "known_error": "In our tests on 11 semiconductors with no atom heavier than tellurium, r²SCAN's split-off energies were typically 5% under the measured ones (in Carrier and Wei, arXiv:cond-mat/0403409), while its gaps are usually too narrow, and its spin splittings have had only one test against measurement (Sakano et al., arXiv:1205.3005)."}, "notes": ["The bands, and so the gap, were made self-consistent with spin–orbit coupling, with no atom moved.", "The crystal has an inversion, which with time reversal keeps every level twofold, so no band's spins are split.", "Coordinates of k are in the reciprocal axes of the conventional cell.", "The remaining notes are on the crystal's structure and ground state.", "The gap in r²SCAN+rVV10 is typically 20 to 30% too narrow, by our tests."], "structure": {"cell": {"a": 7.352, "b": 8.437, "c": 8.569, "alpha": 74.46, "beta": 84.52, "gamma": 88.32}, "sites": [["Zn", "1a", 0, 0, 0], ["C", "2i", 0.0169, 0.8627, 0.3723], ["C", "2i", 0.0646, 0.7583, 0.5178], ["C", "2i", 0.1739, 0.6992, 0.2327], ["C", "2i", 0.2152, 0.5924, 0.3802], ["C", "2i", 0.3089, 0.4376, 0.3836], ["C", "2i", 0.3311, 0.8564, 0.842], ["C", "2i", 0.4692, 0.117, 0.2256], ["O", "2i", 0.0867, 0.1989, 0.0714], ["O", "2i", 0.2541, 0.7259, 0.842], ["O", "2i", 0.2628, 0.973, 0.8944], ["O", "2i", 0.3218, 0.3835, 0.8535], ["N", "2i", 0.0736, 0.8336, 0.2299], ["N", "2i", 0.1627, 0.6225, 0.5229], ["N", "2i", 0.3333, 0.376, 0.2553], ["N", "2i", 0.3679, 0.3333, 0.5184], ["N", "2i", 0.4072, 0.2319, 0.3181], ["N", "2i", 0.4312, 0.2036, 0.4748], ["H", "2i", 0.0705, 0.0311, 0.6314], ["H", "2i", -0.0274, 0.2559, 0.0949], ["H", "2i", 0.019, 0.7817, 0.6338], ["H", "2i", 0.1686, 0.2766, 0.987], ["H", "2i", 0.2203, 0.6739, 0.118], ["H", "2i", 0.3251, 0.3693, 0.7441], ["H", "2i", 0.384, 0.1326, 0.1253], ["H", "2i", 0.3101, 0.5014, 0.8407], ["H", "2i", 0.4538, -0.0065, 0.3064]], "relaxed_in": "r²SCAN+rVV10", "starting_structure": "a measured one from the Crystallography Open Database"}, "values": {"r²SCAN_gap_without_the_coupling_eV": 2.89, "r²SCAN_gap_with_the_coupling_eV": 2.89, "valence_top_at": "zone-boundary point k = (0, 0, 0.5)", "conduction_bottom_at": "zone-boundary point k = (0, 0.5, 0.5)", "valence_spin_splitting_meV": 0, "valence_spin_splitting_coefficient_α_eV_Å": 0, "conduction_spin_splitting_meV": 0, "conduction_spin_splitting_coefficient_α_eV_Å": 0}, "ground_state": {"method": "r²SCAN+rVV10", "program": "dft", "energy_above_hull_meV_per_atom": 236, "magnetic_order": "none"}, "notes_on_the_results": {"notes": ["Without the coupling, neither edge is a threefold level that lies clear of the other bands, so no split-off energy is given.", "The remaining notes are on the crystal's structure and ground state.", "Its volume ends 8% smaller and its cell's c ends 6% shorter than in the measured structure from which it began. The calculation leaves out thermal and zero-point expansion."]}, "run_times": {"this_property": ["r²SCAN single point, 2 runs (53 atoms): 6 s (18 k-points) and 18 s (90 k-points) on 16 vCPUs (AMD EPYC).", "r²SCAN single point with band energies, 3 runs (53 atoms, 18 k-points): from 11 s (bands at 15 k-points) to 23 s (bands at 107 k-points) on 16 vCPUs (AMD EPYC), summing to 50 s.", "r²SCAN+SOC single point with band energies (53 atoms, 18 k-points, with a search for the band edges over many further k-points): 36 s on 16 vCPUs (AMD EPYC).", "Together these used 29 vCPU-minutes."]}}